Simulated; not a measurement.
{"formula": "Ba2Bi2CuZnF14", "space_group": "C2/c", "property": "effective masses", "method": {"name": "r²SCAN without spin–orbit coupling or phonons, as the bare bands' conductivity masses, averaged over each edge's carriers at 300 K", "program": "The DFT code and BoltzTraP2 26.3.1"}, "notes": ["A carrier's mass is the harmonic mean over directions.", "The distance to the next band is the least at one k-point, among the states within 0.1 eV of the edge.", "A density-of-states mass is that of one band with both spins which would hold as many carriers.", "The moments are held in their order, which a real crystal may have lost at 300 K. Another order, even of nearly the same energy, can halve or double a heavy mass.", "Values are capped at 50 mₑ. A heavier mass is only rough, and the interpolation's noise can make it far too light.", "Coordinates of k are in the reciprocal axes of the conventional cell.", "The remaining notes are on the crystal's structure and ground state.", "r²SCAN can choose the wrong magnetic order, or give one to a crystal that really has none."], "caution": "Some of these results are doubtful; see the notes after them.", "structure": {"cell": {"a": 14.426, "b": 5.127, "c": 16.508, "beta": 88.77}, "sites": [["Ba", "8f", 0.1817, 0.4144, 0.1319], ["Bi", "8f", 0.1077, 0.4535, 0.3797], ["Cu", "4a", 0, 0, 0], ["Zn", "4e", 0, 0.942, 0.25], ["F", "8f", 0.0185, 0.3353, 0.672], ["F", "8f", 0.0304, 0.1427, 0.1024], ["F", "8f", 0.0731, 0.3112, 0.5166], ["F", "8f", 0.1032, 0.173, 0.263], ["F", "8f", 0.1414, 0.1776, 0.941], ["F", "8f", 0.1777, 0.3324, 0.7799], ["F", "8f", 0.2431, 0.1111, 0.5984]], "relaxed_in": "r²SCAN", "starting_structure": "a calculated one from the Materials Project"}, "values": {"electron_mass_mₑ": "over 50", "electron_masses_by_direction_mₑ": {"along b": "over 50", "along c": "over 50", "along a": "over 50"}, "electron_density_of_states_mass_mₑ": 14, "effective_density_of_conduction_states_at_300_K_per_cm3": 1.3e+21, "conduction_bottom_at": "zone-boundary point k = (1, 0, 0)", "distance_to_the_next_conduction_band_of_its_spin_eV": 0.0, "distance_to_the_conduction_bottom_of_the_other_spin_eV": 2.59, "hole_mass_mₑ": "over 50", "hole_masses_by_direction_mₑ": {"along b": "over 50", "along a": "over 50", "normal to the ab plane": "over 50"}, "hole_density_of_states_mass_mₑ": 18, "effective_density_of_valence_states_at_300_K_per_cm3": 1.8e+21, "valence_top_at": "Γ", "distance_to_the_next_valence_band_of_its_spin_eV": 0.0, "distance_to_the_valence_top_of_the_other_spin_eV": 0.65}, "ground_state": {"method": "r²SCAN", "program": "dft", "energy_above_hull_meV_per_atom": 52, "magnetic_order": "ferromagnetic", "kind_of_order_is_decided_in_this_method": false}, "notes_on_the_results": {"notes": ["Electrons, whose edge lies at the zone-boundary point k = (1, 0, 0): 73 mₑ along b, 100 along c and 480 along a, with a harmonic mean of 120. Their density-of-states mass, that of one band with both spins which would hold as many carriers as all their valleys do, is 14.0 mₑ. At the edge's own wavevector, the next band of its spin lies 0.01 eV higher. Among the states within 0.1 eV of the edge, that vertical distance falls to zero. The other spin's edge lies about 2.59 eV higher.", "The valence band comes within 0.02 eV of its top at the zone-boundary point k = (1, 0, 0) too.", "Holes, whose edge lies at Γ: 140 mₑ along b, 640 along a and 1900 normal to the ab plane, with a harmonic mean of 320. Their band comes within 0.02 eV of that edge at the zone-boundary point k = (1, 0, 0), where the gap counts as direct. Their density-of-states mass, that of one band with both spins which would hold as many carriers as all their valleys do, is 17.5 mₑ. Two bands of one spin meet at the edge, to within 5 meV. The other spin's edge lies about 0.65 eV lower.", "HSE06 puts the valence top at zone-boundary point k = (0.5, 0.5, 0), so the holes' masses may differ from these.", "The gap of these bands, 1.91 eV, is well under HSE06's, 4.82, but HSE06 can overstate the gaps of such compounds, so either may be the nearer.", "The remaining notes are on the crystal's structure and ground state.", "The magnetic order is undecided, since the lowest states are too close to rank with confidence.", "Without a U, the gap in r²SCAN of a compound with moments on an open d shell can be several times too narrow."], "on_the_method": {"known_error": "We have no test on magnets or on bands as narrow as its electrons' and holes', whose masses depend strongly on the functional, and whose real carriers often hop as small polarons."}}, "run_times": {"this_property": ["r²SCAN single point with band energies, 6 runs (40 atoms, 80 k-points, spin-polarised): from 70 s (bands at 36 k-points) to 3.3 min (bands at 160 k-points) on 16 vCPUs (AMD EPYC), summing to 15 min.", "BoltzTraP2, band interpolation and Boltzmann transport (40 atoms, 4 bands, 34 irreducible k-points): 3 s on 4 vCPUs (AMD EPYC).", "Together these used 3.9 vCPU-hours."]}}